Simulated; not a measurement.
{"material": "amorphous SiO₂/largely crystalline HfO₂ with an oxide layer of Be, at 3.6×10¹⁴ cations/cm²", "family": "thinner and thicker dipole layers between amorphous silica and largely crystalline hafnia", "design": {"dopant": "Be", "codopant": null, "share": 50, "cations": 4}, "added_cations_1e14_per_cm2": {"Be": 3.63}, "method": "Learned potentials made this structure. NEP89 quenched the two films, and PET-MAD relaxed them, and then, with every mass set to 25 u, melted the middle of the stack at 5000 K, held it at 3200 K for 4.5 ps, cooled it to 1400 K in 9 ps and then to 100 K, and relaxed it. r²SCAN at 500 eV (PAW, Γ point, dipole correction) then relaxed it for up to 12 steps, towards 0.12 eV/Å. Atoms tagged 0 stayed where the potentials put them, and those tagged 2 moved as one body. The undoped stacks' and crystalline oxides' values were calculated beforehand in the DFT code, with the same PAW files. A threshold shift is the vacuum step of a blank, which is the same stack with a layer of HfO₂, less this stack's. The blank's layer has as many cations as this one. What HSE06 adds to the blank is taken from a blank with eight. No cell was tested for whether bonds still join the silica to the hafnia.", "check_against_measurements": "At this dose the method failed its check. With La, Al and Y, mean shifts from the blank were 0.165 V off, where predicting no shift gives 0.166, though the three came out in the measured order. From the stack with no layer, which wasn't the check's zero, they were 0.05 V off. The measured values were interpolated or scaled from other doses, and the other elements and quantities are unchecked at this one. No measured shift was compared for Be.", "limits": "There is no silicon channel, gate metal or fixed charge, and the layer was put at the interface by hand. The potentials have no explicit long-range electrostatics. PET-MAD's energies favour large dipoles more than r²SCAN's do, so it probably exaggerates differences between layers. The slab's free faces can set its gap. The melt's height is fixed by an assumed volume for each oxide, which the added thickness mostly repeats.", "note": "This is one small glass. Its step scatters from glass to glass by 0.6 to 1.2 V, depending on the layer, so only the mean of many is a prediction. A state's shares are as the DFT code divides it among the atoms, and another division would give other shares.", "zero_of_the_shifts": "The blank only adds HfO₂ to HfO₂, which should shift nothing, yet its vacuum step lies 0.21 ± 0.05 V from that of the stack with no layer, for an unknown cause. So the zero of these shifts is unsure by about that much, and those from the blank were mostly more negative than the measured ones.", "threshold_shift_of_all_cells_V": {"mean": 0.007, "standard_error": 0.064, "cells": 128, "mean_from_the_stack_with_no_layer": 0.22}, "r2SCAN": {"vacuum_step_hafnia_less_silica_eV": -1.296, "slab_gap_eV": 4.213, "highest_filled_state_shares": {"O": 0.94, "Si": 0.0, "Hf": 0.06, "Be": 0.0}, "lowest_empty_state_shares": {"O": 0.43, "Si": 0.0, "Hf": 0.56, "Be": 0.01}, "threshold_shift_V": -0.522, "largest_force_left_eV_per_angstrom": 0.089, "dopants": {"Be": {"effective_coordination_number": 2.89, "oxygen_bond_angstrom": 1.574, "share_of_its_oxygens_on_Si": 0.6, "share_of_its_oxygens_on_Hf": 0.6}}, "Si_O_Si_bridges": 42, "oxygens_on_one_Si": 12, "O_O_bonds": 0}, "structure_from_the_learned_potentials": {"cell_angstrom": [10.5, 10.5, 27.0], "elements": "O O O Si O O Si Si O O O O O O Si O O Si Si O O O Si O O Si Si Si Si O O O Si Si O O O O O O O O O Si O Si O O O O O O Si Si Si O Si O Si O Si O O Si O Si Si O O O O O O O Hf Hf O O O Hf O O O Hf O Hf Hf O O O O Hf O Hf O O Hf O Hf O Hf O O Hf O Hf O O O O O O Hf O O O O Hf Hf Hf O O O O O Hf O Hf O O O Hf Hf Hf O O Hf O Hf O O O O O Be Be O Be O O Be O", "tags": "01010100010011000111100111110000001010000111001100110011100000001111001121211112211112222111111121111222212212222111221122211112121121122122112111111111", "positions_angstrom": [[1.491, 1.993, 8.845], [3.197, 4.136, 10.435], [9.067, 2.102, 5.339], [5.687, 7.495, 11.434], [9.126, 8.83, 7.497], [3.004, 5.971, 12.222], [10.117, 4.784, 8.221], [3.852, 3.66, 6.508], [1.049, 8.034, 7.564], [5.366, 5.888, 11.21], [8.272, 7.332, 5.496], [5.706, 0.946, 8.066], [7.389, 1.845, 10.014], [0.433, 10.153, 8.834], [5.2, 6.271, 7.123], [8.322, 10.027, 5.302], [3.523, 3.583, 8.068], [0.716, 0.903, 9.783], [4.063, 4.941, 11.551], [8.081, 2.262, 12.334], [8.556, 10.259, 11.444], [2.605, 4.09, 5.596], [10.39, 8.672, 8.499], [1.592, 0.343, 11.027], [0.543, 6.581, 11.514], [8.524, 1.378, 11.107], [8.507, 9.009, 14.706], [10.203, 5.176, 11.442], [1.323, 4.971, 5.97], [8.034, 4.657, 5.693], [4.728, 7.453, 6.117], [4.507, 6.543, 8.57], [7.152, 0.854, 8.817], [3.943, 8.838, 6.413], [2.486, 7.594, 10.14], [4.949, 4.838, 6.418], [10.067, 4.793, 9.842], [9.481, 3.463, 7.517], [6.614, 1.457, 5.62], [8.233, 0.871, 7.598], [0.058, 4.29, 5.231], [7.255, 9.794, 9.352], [2.539, 2.109, 12.712], [3.816, 7.868, 9.226], [1.112, 4.947, 7.598], [1.286, 8.006, 5.951], [9.936, 1.676, 10.386], [3.658, 1.687, 10.286], [4.82, 10.1, 5.986], [6.773, 6.34, 7.384], [0.484, 4.053, 12.311], [9.52, 8.262, 9.86], [9.26, 3.594, 5.9], [5.319, 1.043, 6.476], [2.921, 2.84, 9.379], [4.977, 7.922, 12.905], [2.969, 0.977, 11.616], [9.29, 6.03, 7.582], [9.034, 8.709, 5.872], [0.013, 8.662, 5.223], [8.076, 6.075, 6.5], [2.578, 8.879, 5.562], [1.52, 6.485, 5.474], [8.101, 0.973, 5.975], [7.242, 7.909, 11.248], [2.018, 7.131, 11.648], [8.162, 9.013, 10.449], [2.131, 8.351, 12.78], [3.565, 8.89, 7.992], [4.25, 2.17, 6.08], [4.874, 8.38, 10.342], [9.996, 8.799, 14.083], [6.995, 5.419, 21.071], [2.597, 4.139, 17.86], [4.283, 5.656, 21.171], [3.016, 2.682, 16.506], [6.504, 2.852, 14.695], [2.828, 1.242, 17.884], [8.872, 5.556, 12.289], [4.4, 1.754, 21.21], [8.307, 0.305, 21.213], [7.631, 7.649, 14.312], [0.461, 1.943, 19.011], [8.837, 7.436, 17.604], [6.388, 5.341, 14.253], [7.064, 7.347, 20.384], [1.501, 3.612, 19.601], [5.361, 7.369, 21.604], [0.081, 3.537, 21.19], [9.208, 3.852, 14.592], [3.613, 6.483, 15.598], [1.624, 6.993, 16.117], [0.442, 6.092, 14.794], [2.983, 9.999, 16.981], [8.639, 1.23, 18.827], [0.219, 7.342, 17.53], [9.657, 9.127, 21.006], [4.838, 3.849, 16.643], [4.106, 5.594, 17.458], [8.396, 1.445, 16.206], [10.051, 1.186, 17.28], [8.123, 8.105, 21.777], [8.41, 6.229, 19.24], [9.273, 5.156, 20.764], [5.79, 2.003, 19.777], [6.09, 0.349, 15.907], [2.814, 2.163, 20.128], [4.993, 5.443, 19.356], [6.244, 0.33, 17.743], [2.429, 5.069, 20.608], [3.078, 0.046, 21.37], [8.582, 9.06, 19.295], [6.485, 3.925, 19.622], [8.419, 5.919, 16.265], [3.342, 9.472, 18.905], [2.604, 6.835, 18.009], [10.356, 6.816, 21.25], [4.272, 8.983, 20.84], [5.524, 7.22, 14.915], [0.708, 3.138, 14.071], [4.73, 3.704, 21.685], [5.591, 0.064, 21.33], [8.118, 3.343, 20.669], [4.106, 0.935, 15.797], [5.922, 6.264, 16.74], [6.84, 4.426, 16.171], [7.365, 3.832, 17.936], [9.484, 1.848, 20.547], [0.953, 10.225, 17.557], [0.305, 0.399, 21.158], [10.316, 1.448, 13.901], [8.414, 1.897, 14.241], [6.927, 0.163, 19.704], [9.022, 5.893, 14.25], [8.528, 8.984, 16.345], [2.976, 7.397, 21.066], [1.786, 0.267, 19.637], [3.878, 10.374, 12.323], [1.393, 6.874, 19.859], [5.898, 8.818, 19.437], [0.89, 2.416, 16.228], [0.213, 5.178, 19.249], [0.935, 8.843, 19.973], [1.912, 8.822, 15.396], [1.042, 8.802, 13.997], [3.405, 3.117, 13.404], [4.619, 3.892, 12.741], [5.905, 3.964, 13.703], [5.24, 9.016, 15.733], [2.682, 3.548, 14.678], [3.689, 8.962, 12.716], [7.603, 10.351, 14.338]]}, "structure_after_r2SCAN": {"cell_angstrom": [10.5, 10.5, 27.0], "elements": "O O O Si O O Si Si O O O O O O Si O O Si Si O O O Si O O Si Si Si Si O O O Si Si O O O O O O O O O Si O Si O O O O O O Si Si Si O Si O Si O Si O O Si O Si Si O O O O O O O Hf Hf O O O Hf O O O Hf O Hf Hf O O O O Hf O Hf O O Hf O Hf O Hf O O Hf O Hf O O O O O O Hf O O O O Hf Hf Hf O O O O O Hf O Hf O O O Hf Hf Hf O O Hf O Hf O O O O O Be Be O Be O O Be O", "tags": "01010100010011000111100111110000001010000111001100110011100000001111001121211112211112222111111121111222212212222111221122211112121121122122112111111111", "positions_angstrom": [[1.491, 1.993, 8.845], [3.279, 4.094, 10.427], [9.067, 2.102, 5.339], [5.759, 7.488, 11.374], [9.126, 8.83, 7.497], [3.13, 5.941, 12.166], [10.117, 4.784, 8.221], [3.852, 3.66, 6.508], [1.049, 8.034, 7.564], [5.466, 5.891, 11.11], [8.272, 7.332, 5.496], [5.706, 0.946, 8.066], [7.391, 1.848, 10.009], [0.447, 10.144, 8.852], [5.2, 6.271, 7.123], [8.322, 10.027, 5.302], [3.523, 3.583, 8.068], [0.736, 0.902, 9.79], [4.196, 4.919, 11.484], [8.16, 2.293, 12.298], [8.604, 10.272, 11.406], [2.605, 4.09, 5.596], [10.39, 8.672, 8.499], [1.621, 0.377, 11.044], [0.626, 6.572, 11.526], [8.553, 1.388, 11.074], [8.737, 9.05, 14.581], [10.301, 5.156, 11.413], [1.323, 4.971, 5.97], [8.034, 4.657, 5.693], [4.728, 7.453, 6.117], [4.507, 6.543, 8.57], [7.152, 0.854, 8.817], [3.943, 8.838, 6.413], [2.513, 7.566, 10.102], [4.949, 4.838, 6.418], [10.11, 4.794, 9.828], [9.481, 3.463, 7.517], [6.614, 1.457, 5.62], [8.233, 0.871, 7.598], [0.058, 4.29, 5.231], [7.275, 9.794, 9.341], [2.711, 2.131, 12.67], [3.84, 7.873, 9.216], [1.112, 4.947, 7.598], [1.286, 8.006, 5.951], [9.954, 1.693, 10.35], [3.699, 1.641, 10.215], [4.82, 10.1, 5.986], [6.773, 6.34, 7.384], [0.649, 4.052, 12.23], [9.548, 8.245, 9.855], [9.26, 3.594, 5.9], [5.319, 1.043, 6.476], [2.94, 2.82, 9.366], [5.1, 7.922, 12.848], [3.043, 0.964, 11.575], [9.29, 6.03, 7.582], [9.034, 8.709, 5.872], [0.013, 8.662, 5.223], [8.076, 6.075, 6.5], [2.578, 8.879, 5.562], [1.52, 6.485, 5.474], [8.101, 0.973, 5.975], [7.305, 7.902, 11.204], [2.118, 7.087, 11.616], [8.204, 9.023, 10.426], [2.288, 8.328, 12.702], [3.565, 8.89, 7.992], [4.25, 2.17, 6.08], [4.905, 8.386, 10.321], [10.233, 8.753, 13.997], [7.351, 5.475, 20.924], [2.908, 4.198, 17.714], [4.639, 5.712, 21.024], [3.362, 2.734, 16.381], [6.756, 2.89, 14.611], [3.154, 1.283, 17.735], [8.973, 5.505, 12.258], [4.756, 1.809, 21.063], [8.663, 0.36, 21.066], [7.857, 7.699, 14.192], [0.809, 1.998, 18.86], [9.152, 7.514, 17.476], [6.584, 5.381, 14.152], [7.42, 7.402, 20.238], [1.857, 3.668, 19.455], [5.717, 7.425, 21.457], [0.437, 3.592, 21.043], [9.464, 3.919, 14.545], [3.912, 6.514, 15.486], [1.936, 7.021, 15.981], [0.78, 6.07, 14.666], [3.346, 10.05, 16.81], [8.982, 1.282, 18.689], [0.52, 7.404, 17.355], [10.013, 9.182, 20.859], [5.165, 3.892, 16.567], [4.42, 5.644, 17.344], [8.672, 1.432, 16.092], [10.386, 1.229, 17.139], [8.479, 8.16, 21.63], [8.766, 6.285, 19.093], [9.629, 5.212, 20.618], [6.146, 2.059, 19.63], [6.419, 0.413, 15.79], [3.17, 2.218, 19.982], [5.349, 5.499, 19.209], [6.521, 0.397, 17.622], [2.785, 5.124, 20.461], [3.434, 0.101, 21.223], [8.938, 9.116, 19.149], [6.841, 3.98, 19.476], [8.711, 6.008, 16.124], [3.682, 9.521, 18.742], [2.912, 6.89, 17.873], [10.712, 6.872, 21.104], [4.628, 9.039, 20.693], [5.791, 7.27, 14.834], [1.001, 3.196, 14.007], [5.086, 3.759, 21.538], [5.947, 0.12, 21.184], [8.474, 3.399, 20.522], [4.433, 1.016, 15.647], [6.23, 6.329, 16.634], [7.142, 4.48, 16.04], [7.723, 3.909, 17.792], [9.84, 1.904, 20.4], [1.277, 10.283, 17.389], [0.661, 0.454, 21.011], [10.574, 1.523, 13.792], [8.697, 1.986, 14.166], [7.283, 0.219, 19.558], [9.335, 5.989, 14.163], [8.749, 9.042, 16.219], [3.332, 7.452, 20.919], [2.142, 0.322, 19.49], [3.96, 10.363, 12.267], [1.749, 6.93, 19.712], [6.254, 8.873, 19.29], [1.198, 2.481, 16.103], [0.563, 5.234, 19.098], [1.291, 8.898, 19.826], [2.214, 8.855, 15.261], [1.28, 8.818, 13.914], [3.659, 3.104, 13.314], [4.84, 3.88, 12.635], [6.144, 3.993, 13.601], [5.462, 9.085, 15.644], [2.994, 3.612, 14.58], [3.823, 8.942, 12.652], [7.88, 10.4, 14.191]]}, "run_times": ["melt and quench of 2 cells with the learned potential PET-MAD, 64 runs (152 atoms): 2,042 to 4,110 s each on 4 vCPUs (AMD EPYC, Intel Xeon).", "r²SCAN relaxation, 128 runs (152 atoms): 95 to 919 s each on 16 vCPUs (AMD EPYC, Intel Xeon).", "HSE06 single point, 4 runs (152 atoms): 384 to 696 s each on 16 vCPUs (AMD EPYC, Intel Xeon)."]}